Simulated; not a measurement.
{"formula": "BiMnO(PO4)", "space_group": "P-1", "property": "lattice thermal conductivity", "of": {"temperature_K": 300}, "method": {"name": "the phonons' Boltzmann equation with three-phonon, four-phonon and isotope scattering but none by spins, and wave-like tunnelling between branches, on forces from r²SCAN+U", "program": "The DFT code, phono3py 4.13 and FourPhonon 1.3, with our own scripts for the force constants", "known_error": "In our test of r²SCAN near 300 K on 44 crystals that are bonded in three dimensions, it lay typically 13% above single crystals' measured values and 50% above polycrystals', and one in ten was off by a factor of 2. None of those was a metal or a magnet, or held hydrogen."}, "notes": ["The crystal is taken as perfectly ordered, and any mixing of its elements on one kind of site, as in a solid solution, would usually lower the conductivity, and greatly if their masses differ widely.", "The conductivity is a mean over directions, for the perfect lattice as it is at 0 K, whether or not that survives to this temperature.", "The force constants were fitted to the forces in 70 randomly displaced supercells, with Born charges found by perturbation theory with PBEsol+U, on the crystal as relaxed in that, with a U of 3.9 eV on Mn.", "The forces are those of the antiferromagnetic state that was calculated, at 0 K. Heat that the spins carry is left out, and so is their scattering of phonons. That scattering would lower the lattice's part, above all where the spins are disordered. In our test at 300 K, MnF₂, MnO and MnTe, and NiO and Fe₂O₃ with a U, came out at 0.7 to 1.4 times their measured conductivities, but Cr₂O₃ at 3.4 times.", "The strongest bonds set the cubic forces' share, which says little of a loosely held atom.", "The carriers' medians are weighted by the heat that each mode carries, and that of the free path needn't be the product of the other two. These medians follow whichever modes still carry the heat, so more scattering can raise them.", "Branches are counted from the lowest at each wavevector.", "The phonons' mesh has 441 wavevectors, and a listed mode's share of the heat is that of all its equivalent wavevectors together. The modes nearest Γ also stand for the longer waves that the mesh misses, so their shares, and those of the lowest frequencies, depend on the mesh.", "Tunnelling between branches is in the conductivity, and is left out of the shares of the heat and of the medians.", "The heat capacity and the diffusivity too are the vibrations' alone.", "Wavevectors q are in the reciprocal axes of the conventional cell.", "The vibrations are calculated without spin–orbit coupling, which can shift them with such heavy atoms.", "The remaining notes are on the crystal's structure and ground state.", "In our tests on oxides of divalent Mn or Ni, the gap in r²SCAN with a U was mostly too narrow, by up to 1.8 eV.", "With spin–orbit coupling a gap in r²SCAN+U is usually too narrow, so it needn't be nearer the real one than the gap without.", "r²SCAN+U can choose the wrong magnetic order, or give one to a crystal that really has none."], "values": {"conductivity_W_per_m_K": 2.9, "conductivity_by_axis_W_per_m_K": {"a": 3.0, "b": 2.5, "c": 3.0}, "principal_conductivities_W_per_m_K": [2.1, 3.0, 3.4], "isotopically_pure_conductivity_W_per_m_K": 2.9, "conductivity_in_100_nm_grains_W_per_m_K": 2.0, "conductivity_by_axis_within_one_100_nm_grain_W_per_m_K": {"a": 2.0, "b": 1.9, "c": 2.1}, "frequency_below_which_heat_is_carried_in_100_nm_grains_cm-1": {"50%": 48, "90%": 225}, "percent_of_heat_by_the_lowest_three_branches_in_100_nm_grains": 70, "lattice_thermal_diffusivity_mm2_per_s": 1.3, "isochoric_heat_capacity_MJ_per_m3_K": 2.27, "heat_carriers": {"median_free_path_nm": 38, "median_speed_km_per_s": 2.3, "median_lifetime_ps": 13, "percent_of_heat_capacity_that_carries_half_the_heat": 0.55}, "frequency_below_which_heat_is_carried_cm-1": {"50%": 38, "90%": 157}, "percent_of_heat_by_frequency_cm-1": {"0 to 50": 66, "50 to 100": 19, "100 to 150": 4, "150 to 200": 3, "200 to 250": 2, "250 to 300": 1, "over 300": 4}, "percent_of_heat_by_branch": {"1": 31, "2": 27, "3": 20, "4": 3, "5": 3, "6": 1, "7 to 48": 14}, "modes_that_carry_the_most_heat": [{"branch": 2, "at": "q = (1/9, 0, 0)", "equivalent_wavevectors": 2, "frequency_cm-1": 20, "speed_km_per_s": 2.6, "lifetime_ps": 90, "percent_of_heat": 3.7}, {"branch": 3, "at": "q = (0, 0, 1/7)", "equivalent_wavevectors": 2, "frequency_cm-1": 38, "speed_km_per_s": 4.5, "lifetime_ps": 22, "percent_of_heat": 2.8}, {"branch": 3, "at": "q = (1/9, 0, 0)", "equivalent_wavevectors": 2, "frequency_cm-1": 34, "speed_km_per_s": 4.5, "lifetime_ps": 22, "percent_of_heat": 2.6}, {"branch": 3, "at": "q = (0, 1/7, 0)", "equivalent_wavevectors": 2, "frequency_cm-1": 36, "speed_km_per_s": 4.5, "lifetime_ps": 21, "percent_of_heat": 2.6}, {"branch": 1, "at": "q = (1/9, 0, 0)", "equivalent_wavevectors": 2, "frequency_cm-1": 13, "speed_km_per_s": 1.9, "lifetime_ps": 120, "percent_of_heat": 2.5}, {"branch": 1, "at": "q = (0, 1/7, −1/7)", "equivalent_wavevectors": 2, "frequency_cm-1": 13, "speed_km_per_s": 2.0, "lifetime_ps": 99, "percent_of_heat": 2.4}, {"branch": 2, "at": "q = (0, 0, 1/7)", "equivalent_wavevectors": 2, "frequency_cm-1": 25, "speed_km_per_s": 3.2, "lifetime_ps": 36, "percent_of_heat": 2.3}, {"branch": 3, "at": "q = (1/9, 0, −1/7)", "equivalent_wavevectors": 2, "frequency_cm-1": 43, "speed_km_per_s": 4.6, "lifetime_ps": 17, "percent_of_heat": 2.2}], "heat_capacity_weighted_anharmonic_linewidth_percent_of_frequency": 2.7, "cubic_forces_at_classical_thermal_displacements_percent_of_harmonic": 14, "four_phonon_percent_of_heat_carrying_phonons_scattering": 9, "tunnelling_percent_of_conductivity": 10}, "structure": {"cell": {"a": 5.322, "b": 6.748, "c": 6.792, "alpha": 110.26, "beta": 107.37, "gamma": 97.79}, "sites": [["Bi", "2i", 0.105, 0.2695, 0.047], ["Mn", "2i", 0.3298, 0.8718, 0.7085], ["P", "2i", 0.3349, 0.3247, 0.6212], ["O", "2i", 0.1063, 0.2815, 0.395], ["O", "2i", 0.2207, 0.176, 0.7219], ["O", "2i", 0.2626, 0.9998, 0.0451], ["O", "2i", 0.4057, 0.7285, 0.4106], ["O", "2i", 0.4048, 0.5695, 0.7833]], "relaxed_in": "r²SCAN+U (U = 1.7 eV on Mn)", "starting_structure": "a calculated one from the Open Quantum Materials Database"}, "ground_state": {"method": "r²SCAN+U", "program": "dft", "energy_above_hull_meV_per_atom": 0, "magnetic_order": "antiferromagnetic"}, "notes_on_the_results": {"notes": ["The direction of the lowest principal value lies 39° from b.", "The conductivity would be 9% higher without four-phonon scattering, and unchanged in the relaxation-time approximation.", "Our own correction for the longest sound waves, which phono3py's mesh samples poorly, gives 16% of the conductivity.", "The grains' walls are taken to scatter every phonon. The conductivity in grains includes 0.27 W/(m K) of tunnelling, which was calculated again with the walls' scattering added to the modes' widths. The values by axis within one grain include tunnelling.", "Tunnelling isn't calculated again for the mean values without four-phonon scattering and with one isotope of each element, but is held at 0.27 W/(m K).", "By the fitted force constants, the lowest optical mode at Γ is 60 cm⁻¹, with 78% of its kinetic energy on Bi and 13% on Mn; and the lowest mode of the waves that double the cell, at q = (0, 1/2, 1/2), is 38 cm⁻¹, with 67% of its kinetic energy on Bi, 14% on O and 13% on Mn. Under 40 cm⁻¹ the fit can be off by tens of cm⁻¹, and can hide a weak instability. A mode can be low because its atoms are heavy, so these shares needn't show which atom is held most loosely.", "A separate calculation of its harmonic spectrum, by frozen waves, found no imaginary mode at its own wavevectors."]}, "run_times": {"this_property": ["Drawing of randomly displaced supercells: 4 s on 4 vCPUs (AMD EPYC).", "r²SCAN+U single point, 74 runs (spin-polarised): from 15 s (96 atoms, 2 k-points) to 2.3 min (160 atoms, 4 k-points) on 16 vCPUs, summing to 51 min.", "PBEsol+U single point, 2 runs (32 atoms, spin-polarised): 10 s (24 k-points) and 37 s (96 k-points) on 16 vCPUs.", "PBEsol+U relaxation (32 atoms, 24 k-points, spin-polarised, 8 steps): 17 s on 16 vCPUs (AMD EPYC).", "PBEsol+U single point with band energies, 3 runs (32 atoms, 96 k-points, spin-polarised): from 27 s (bands at 15 k-points) to 50 s (bands at 107 k-points) on 16 vCPUs (AMD EPYC), summing to 1.9 min.", "PBEsol+U DFPT permittivity and Born charges with their ground state (32 atoms, 24 k-points, further k-points of its own for the field's response, spin-polarised): 45 s on 16 vCPUs (AMD EPYC).", "phono3py and FourPhonon, phonon Boltzmann transport with three-phonon scattering and randomly sampled four-phonon processes, after a fit of force constants to given forces (16 atoms, 441 three-phonon q-points): 12 min on 16 vCPUs (Intel Xeon).", "Together these used 18 vCPU-hours."]}}